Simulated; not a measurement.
{"formula": "Sc8C3As2", "space_group": "C2/m", "property": "magnetic moments under pressure", "method": {"name": "r²SCAN, from cells of slightly less and more volume with the shape and atoms relaxed, at 0 K", "program": "dft", "known_error": "In our tests of r²SCAN on three strongly magnetic metals, the net moment's fall with pressure was within 12% of the measured one in two of them, but three times too small in YFe₂, and in 29 crystals whose d ln m/d ln V was 1 or more, another meta-GGA found no magnetic order in half, and typically differed by a factor of two in the rest."}, "caution": "Some of these results are doubtful; see the notes after them.", "values": {"log_moment_slope_with_log_volume": null, "hydrostatic_bulk_modulus_GPa": 82.1}, "structure": {"cell": {"a": 13.152, "b": 6.803, "c": 5.887, "beta": 107.75}, "sites": [["Sc", "4i", 0.0931, 0, 0.3998], ["Sc", "4i", 0.4073, 0, 0.5998], ["Sc", "8j", 0.1004, 0.2367, 0.8937], ["C", "2a", 0, 0, 0], ["C", "4h", 0, 0.2547, 0.5], ["As", "4i", 0.2562, 0, 0.82]], "relaxed_in": "r²SCAN", "starting_structure": "a calculated one from the Alexandria database"}, "ground_state": {"method": "r²SCAN", "program": "dft", "energy_above_hull_meV_per_atom": 109, "magnetic_order": "ferromagnetic", "kind_of_order_is_decided_in_this_method": false}, "notes_on_the_results": {"notes": ["With 2% less and more volume (steps of 0.02 in ln V), and the shape and atoms relaxed, in the same magnetic order, the pressure changes by +1.71 and −1.57 GPa, which is a bulk modulus of 82.1 GPa. Each 1% of volume changes a by 0.37%, b by 0.38% and c by 0.26%, and the angles too.", "The integral of the spin density's size, which is 0.19 μB per atom, changes by −1.80% when squeezed and by +0.17% when stretched. Those make no single slope, as where the spin state changes. The squeezed side alone gives a d ln m/d ln V of 0.90 and the stretched side 0.08, and neither counts as a result.", "The remaining notes are on the crystal's structure and ground state.", "The magnetic order is undecided, since a rougher run with opposed spins, which are slight within the atomic spheres, ended near or below parallel spins and wasn't followed up. DFT often gives a metal weak moments that the real one lacks, so this one's may not be real."]}, "run_times": {"this_property": ["r²SCAN relaxation in a fixed cell, 9 runs (13 atoms, 384 k-points, spin-polarised): from 60 s (2 steps) to 3.3 min (4 steps) on 16 vCPUs, summing to 18 min."]}}